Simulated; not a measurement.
{"formula": "GdHg", "space_group": "Pm-3m", "property": "Mössbauer parameters", "of": {"nucleus": "155Gd"}, "method": {"name": "r²SCAN", "program": "dft", "known_error": "In our tests its isomer shifts missed 17 measured ones by 0.02 mm/s on average, of a range of 0.7."}, "notes": ["The parameters are for atoms at rest. Velocities are for the γ ray of 86.5 keV.", "The isomer shift is against a source in SmPd₃, from the density at the nucleus by a straight line that is fitted to the measured shifts of 17 sites. Thirteen of those sites are in closely related silicides, and none is in an oxide.", "The values leave out spin–orbit coupling.", "The remaining notes are on the crystal's structure and ground state.", "r²SCAN can choose the wrong magnetic order in a metal."], "structure": {"cell": {"a": 3.731}, "sites": [["Gd", "1a", 0, 0, 0], ["Hg", "1b", 0.5, 0.5, 0.5]], "relaxed_in": "r²SCAN", "starting_structure": "a measured one from the Crystallography Open Database"}, "values": {"sites": {"Gd": {"isomer_shift_mm_per_s": 0.36, "quadrupole_coupling_mm_per_s": 0}}}, "ground_state": {"method": "r²SCAN", "program": "dft", "energy_above_hull_meV_per_atom": 0, "magnetic_order": "ferromagnetic"}, "notes_on_the_results": {"notes": ["No hyperfine field is given, since in our tests at Eu and Gd its contact part was 3 to 8 times the whole measured field."]}, "run_times": {"this_property": ["r²SCAN single point with electric field gradients, 2 runs (2 atoms, spin-polarised): 36 s (8,788 k-points) and 63 s (18,522 k-points) on 4 vCPUs (AMD EPYC)."]}}